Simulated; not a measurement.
{"formula": "Cr4Ga", "space_group": "I4/m", "property": "magnetic moments under pressure", "method": {"name": "r²SCAN, from cells of slightly less and more volume with the shape and atoms relaxed, at 0 K", "program": "dft", "known_error": "In our tests of r²SCAN on three strongly magnetic metals, the net moment's fall with pressure was within 12% of the measured one in two of them, but three times too small in YFe₂, and in 29 crystals whose d ln m/d ln V was 1 or more, another meta-GGA found no magnetic order in half, and typically differed by a factor of two in the rest."}, "notes": ["r²SCAN can give V, Cr or Mn moments that are too large, or that the real metal lacks, and may then make it far too soft. In one test, on ten metals in which a third or more of the atoms were of those elements and had at least 1 μB, three bulk moduli were 24 to 43% below the measured ones, and the rest within 18%.", "The remaining notes are on the crystal's structure and ground state.", "r²SCAN can give a metal moments that are too large, or that the real one lacks, and can choose the wrong order.", "r²SCAN's large moments on Cr made several metals' volumes over 5% too large in our tests."], "values": {"log_moment_slope_with_log_volume": 1.63, "hydrostatic_bulk_modulus_GPa": 106}, "structure": {"cell": {"a": 6.649, "c": 2.999}, "sites": [["Cr", "8h", 0.1946, 0.3961, 0], ["Ga", "2a", 0, 0, 0]], "relaxed_in": "r²SCAN", "starting_structure": "a calculated one from the Alexandria database"}, "ground_state": {"method": "r²SCAN", "program": "dft", "energy_above_hull_meV_per_atom": 0, "magnetic_order": "antiferromagnetic"}, "notes_on_the_results": {"notes": ["With 2% less and more volume (steps of 0.02 in ln V), and the shape and atoms relaxed, in the same magnetic order, the pressure changes by +2.22 and −2.01 GPa, which is a bulk modulus of 106 GPa. Each 1% of volume changes a by 0.36% and c by 0.28%.", "The integral of the spin density's size, which is 2.25 μB per atom, changes by −3.32% when squeezed and by +3.19% when stretched, so d ln m/d ln V is 1.63."]}, "run_times": {"this_property": ["r²SCAN relaxation in a fixed cell, 5 runs (10 atoms, 640 k-points, spin-polarised): from 11 s (1 step) to 21 s (4 steps) on 16 vCPUs (AMD EPYC), summing to 76 s."]}}